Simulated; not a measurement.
{"formula": "SrIr6SiAs3", "space_group": "P-6m2", "property": "optical response and colour of a metal", "method": {"name": "r²SCAN", "program": "dft", "known_error": "In our tests on 21 metals, its reflectance near 633 nm missed the measured one by 4 percentage points in the median, but by 19 to 28 in copper, TiN and AuAl₂, and in an earlier test by 38 in VN."}, "notes": ["The spectrum is that of independent particles, without local fields or spin–orbit coupling. The free electrons' damping isn't calculated, but taken as 0.1 eV. The transitions between bands are smeared by 0.1 eV, and their lifetimes, which would smooth peaks and dips, are left out.", "A reflectance is a flat surface's at normal incidence, and the colour is that of its mirror reflection in daylight. They and ε are means over polarisations. The film is free-standing and has that mean ε, and the sunlight is AM1.5G. The sphere is far smaller than the wavelength, and a value for a range is a mean over photon energy.", "The lowest plasmon is taken as the first energy at which ε₁ rises through zero with an ε₂ under 2, or under 5 if that zero is sharp. The strongest peak of energy loss can lie far higher. Over 8 eV ε₁ often grazes zero, so the plasmon can be many eV wide, and another zero could have counted. Its energy hasn't been tested against measurement."], "structure": {"cell": {"a": 7.18, "c": 3.88}, "sites": [["Sr", "1a", 0, 0, 0], ["Ir", "3j", 0.5303, 0.4697, 0], ["Ir", "3k", 0.2048, 0.7952, 0.5], ["Si", "1c", "1/3", "2/3", 0], ["As", "3k", 0.8101, 0.1899, 0.5]], "relaxed_in": "r²SCAN", "starting_structure": "a calculated one from the Open Quantum Materials Database"}, "values": {"unscreened_plasma_energy_of_free_electrons_eV": 3.0, "least_unscreened_plasma_energy_over_polarisations_eV": 2.42, "polarisation_of_plasmon_and_onset": "across c", "lowest_plasmon_eV": 21.29, "interband_onset_eV": null, "reflectance_percent": {"450 nm": 49, "550 nm": 51, "633 nm": 47, "650 nm": 47}, "permittivity_at_633_nm": {"ε1": 13, "ε2": 18}, "interband_ε2": {"0.5 eV": 60, "0.75 eV": 35, "1 eV": 24, "1.25 eV": 14, "1.5 eV": 14, "2 eV": 18, "3 eV": 19, "5 eV": 10}, "colour_CIELAB": {"L*": 76, "a*": -3, "b*": 0, "C*": 3}, "sunlight_absorbed_by_an_opaque_piece_percent": 49, "daylight_through_a_10_nm_film_percent": 20, "width_of_hyperbolic_range_eV": 0.0, "absorption_of_a_small_sphere_in_water_um2_per_um3": {"400 to 700 nm": 10, "700 to 1350 nm": 5.5}, "mean_interband_ε2_from_800_to_2500_nm": 26}, "ground_state": {"method": "r²SCAN", "program": "dft", "energy_above_hull_meV_per_atom": 64, "magnetic_order": "none"}, "notes_on_the_results": {"notes": ["The free electrons' plasma energy is 3.00 eV (3.3 across c and 2.4 along c). The plasmon is given for light polarised across c, where the crystal conducts best. That polarisation's ε₁ first rises through zero at 0.83 eV, but with an ε₂ of 31 that is too damped to count as a plasmon. The lowest zero that is sharp, or has little loss, is the plasmon at 21.29 eV.", "Up to 8 eV, the mean ε₂ of the transitions between bands has a local peak of 22 at 2.3 eV. For light polarised across c, the ε₂ of the transitions between bands is already over 1 at 0.3 eV, the lowest energy that is looked at, so no onset is given. A clear window, in which it stays under 1 just above the plasmon, is looked for only where the plasmon lies under 5 eV.", "At 633 nm, depending on the polarisation, it reflects 48% across c and 45% along c, a contrast of 3 points.", "Between 0.5 and 5 eV, a small sphere of it in water absorbs with its most prominent peak at 1.19 eV, where its cross-section for each volume is 6.8 μm² per μm³ and ε is 4.0 + 12i for the polarisation that absorbs most. By 5 eV that cross-section has risen further, to 40. The sphere's plasmon needs ε₁ near −3.5 and a small ε₂.", "From 6.93 eV to 8 eV, the highest that is looked at, ε₁ is negative for one polarisation and positive for another, and that is the widest of several such stretches. But to count as hyperbolic it has to be larger in size than ε₂ in both, and no such range is 0.05 eV wide. Within that stretch it comes nearest at 7.72 eV, where ε is 1.0 + 7.8i across c and −0.97 + 7.3i along c."]}, "run_times": {"this_property": ["r²SCAN single point with independent-particle optics (11 atoms, 396 k-points, 171 bands, k·p interpolation between the k-points): 2.4 min on 4 vCPUs (AMD EPYC)."]}}